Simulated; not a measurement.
{"formula": "BeZnSn2As4", "space_group": "I-42m", "property": "surface energy and band edges", "of": {"face": "(0 0 1)", "terminations": ["half a plane of BeZn, with 2 As at 1.21 Å beneath it as cut", "half a plane of BeZn, with 2 As at 1.21 Å beneath it as cut"]}, "method": {"name": "r²SCAN on a slab, with HSE06 for the band edges that are marked so", "program": "dft", "known_error": "In our tests on ten faces, ionisation energies were on average 0.4 eV off in HSE06 and 0.8 in r²SCAN, and up to 1.1 and 1.7 too low (MgO), and seven faces' affinities 0.3 and 0.4 eV off on average, and up to 0.9 and 1.2; the surface energy is untested."}, "notes": ["The cut leaves half of one plane on each side, and a face that ends in a whole plane can have very different values.", "The cut breaks 6.0 Be–As (2.28 Å) and 6.0 Zn–As (2.47 Å) bonds per nm², for the two new faces together.", "The slab's two sides end in the same planes, but their atoms may lie differently, so its energy and stress are their means, and any pair of numbers has one for each.", "The slab is bare and stoichiometric. A learned potential (PET-OMat) chose its cut and starting positions, from which r²SCAN relaxed it, with its middle held. A reconstruction may have been missed.", "The remaining notes are on the crystal's structure and ground state.", "With spin–orbit coupling a gap in r²SCAN is usually too narrow, so it needn't be nearer the real one than the gap without."], "caution": "Some of these results are doubtful; see the notes after them.", "values": {"mean_surface_energy_J_per_m2": 0.84, "ionisation_energy_eV": [5.24, 4.79], "electron_affinity_eV": [4.76, 4.31], "ionisation_energy_hse06_eV": [5.37, 4.94], "electron_affinity_hse06_eV": [4.57, 4.14], "mean_tensile_surface_stress_averaged_over_directions_N_per_m": 0.3, "outer_atoms_move_out_from_slab_middle_A": [{"Be": -1.23, "Zn": 1.81}, {"Be": -1.21, "Zn": -1.02}]}, "structure": {"cell": {"a": 5.781, "c": 11.359}, "sites": [["Be", "2a", 0, 0, 0], ["Zn", "2b", 0, 0, 0.5], ["Sn", "4d", 0, 0.5, 0.25], ["As", "8i", 0.2364, 0.2364, 0.1066]], "relaxed_in": "r²SCAN", "starting_structure": "a calculated one from the Alexandria database", "slab": {"atoms": 64, "thickness_A": 22.7, "surface_cell": {"a": 8.18, "b": 8.18, "gamma": 90.0}}}, "ground_state": {"method": "r²SCAN", "program": "dft", "energy_above_hull_meV_per_atom": 4, "magnetic_order": "none"}, "notes_on_the_results": {"notes": ["Relaxing forms new As–As bonds of 2.48 Å.", "It moves Zn atoms by up to 1.8 Å, so the values are of a face that has rearranged, and may no longer end as it was cut.", "The values leave out spin–orbit coupling, which takes the crystal's gap from 0.48 to 0.37 eV, and can move both band edges.", "The remaining notes are on the crystal's structure and ground state.", "In r²SCAN, a gap as narrow as this crystal's is often half the real one, or less."]}, "run_times": {"this_property": ["The learned potential PET-OMat, first guess at the structure, which DFT may not use (8 atoms): 10 s on 4 vCPUs (Intel Xeon).", "The learned potential PET-OMat, screening and relaxations of candidate slabs, 4 runs (at most 128 atoms): from 54 s (1 face) to 4.4 min (13 faces) on 16 vCPUs, summing to 7.8 min.", "r²SCAN single point, 34 runs: from 14 s (16 atoms, 135 k-points) to 5.8 min (128 atoms, 21 k-points, cell with vacuum) on 16 vCPUs (AMD EPYC), summing to 53 min.", "r²SCAN single point, 10 runs: from 17 s (8 atoms, 175 k-points) to 2.4 min (8 atoms, 1,040 k-points) on 4 vCPUs (AMD EPYC), summing to 7.7 min.", "r²SCAN relaxation in a fixed cell, 12 runs (cell with vacuum): from 32 s (24 atoms, 16 k-points, 6 steps) to 4.9 min (80 atoms, 18 k-points, 7 steps) on 16 vCPUs (AMD EPYC), summing to 22 min.", "r²SCAN single point with band energies, 3 runs (64 atoms, cell with vacuum): from 1.9 min (16 k-points, bands at 16 k-points) to 2.7 min (15 k-points, bands at 17 k-points) on 16 vCPUs (AMD EPYC), summing to 6.9 min.", "r²SCAN single point with band energies, 2 runs (8 atoms, bands at 1 k-point): 7 s (75 k-points) and 9 s (5×5×5 k-mesh) on 4 vCPUs (AMD EPYC).", "HSE06 single point with band energies (8 atoms, 75 k-points, bands at 2 k-points): 17 s on 16 vCPUs (AMD EPYC).", "HSE06 single point, 5 runs (cell with vacuum): from 75 s (24 atoms, 9 k-points) to 5.0 min (48 atoms, 6 k-points) on 16 vCPUs (AMD EPYC), summing to 15 min.", "Together these used 28 vCPU-hours.", "These runs were for 8 cuts of its faces together."]}}